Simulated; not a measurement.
{"formula": "Nd2Zr2O7", "space_group": "Fd-3m", "property": "sound speeds, the Debye temperature, and rough estimates of the thermal conductivity", "method": {"name": "Christoffel's equation for sound, starting from the crystal as relaxed in optB86b-vdW", "program": "VASP 6.6.1", "run_in": "optB86b-vdW", "by_quantity": ["Debye temperature, longitudinal speed of sound, transverse speed of sound: optB86b-vdW, from the elastic constants"], "in_general": "The elastic constants, from strained cells in the ground state's own method, give the speeds and the Debye temperature. Cahill's model gives the conductivity of a glass, and Slack's formula a rough one for the crystal, with no scattering calculated and the anharmonicity guessed from Poisson's ratio. In our test on 51 measured crystals, with r²SCAN's elastic constants, Slack's was typically off by a factor of 2.6, either way. The ground state's own program gives the stresses. Our own scripts fit the elastic constants to them, and apply the published formulas.", "caveats": ["Our PAW files hold the 4f electrons of Nd in the core, as those of a trivalent ion, so its 4f moments and levels are left out unless a method treats that shell by name."]}, "values": {"longitudinal_sound_speed_of_a_polycrystal_in_km/s": 6.77, "shear_sound_speed_of_a_polycrystal_in_km/s": 3.77, "Debye_mean_of_the_sound_speeds_in_km/s": 4.2, "highest_sound_speed_in_any_direction_in_km/s": 6.79, "lowest_sound_speed_in_any_direction_in_km/s": 3.73, "acoustic_impedance_of_a_polycrystal_in_MRayl": 42.8, "Debye_temperature_from_the_elastic_constants_in_K": 520, "least_lattice_thermal_conductivity_at_300_K_by_Cahill's_model_in_W/(m_K)": 1.14, "lattice_thermal_conductivity_at_300_K_by_Slack's_formula_in_W/(m_K)": 9.1}, "structure": {"origin_choice": 2, "cell": {"a": 10.7}, "sites": [["Nd", "16c", 0, 0, 0], ["Zr", "16d", 0.5, 0.5, 0.5], ["O", "8a", 0.125, 0.125, 0.125], ["O", "48f", 0.415, 0.125, 0.125]], "relaxed_in": "optB86b-vdW", "starting_structure": "a measured one from the Crystallography Open Database"}, "notes_on_the_results": {"notes": ["Sound, from the elastic constants by VASP's optB86b-vdW: in a polycrystal 6.77 km/s lengthwise and 3.77 in shear, from a bulk modulus of 169 GPa, a shear modulus of 90.0 GPa and a density of 6.32 g/cm³. Its acoustic impedance is 42.8 MRayl.", "The three waves' speeds in km/s are 6.74, 3.80 and 3.80 along a. Over all directions they range from 3.73 to 6.79.", "Debye temperature: 520 K, from a mean speed of 4.20 km/s, which is over the single crystal's directions and weights the slowest waves most.", "Cahill's model gives 1.14 W/(m K) at 300 K for the conductivity that its lattice would have as a glass, which is roughly the least that it could have.", "Slack's formula gives 9.1 W/(m K) at 300 K, for 22 atoms in the primitive cell and a Grüneisen parameter of 1.62, which is only guessed from Poisson's ratio, 0.27. No scattering of phonons was calculated."]}, "run_times": {"this_calculation": ["The learned potential PET-OMat, finite-difference Hessian to precondition DFT's relaxation, 2 runs (22 atoms): 12 to 14 s each on 4 vCPUs (AMD EPYC).", "VASP, optB86b-vdW relaxation in a fixed cell for the elastic constants, 2 runs (22 atoms, 4×4×4 k-mesh, 2 steps): 4.2 to 4.5 min each on 32 vCPUs (AMD EPYC).", "Together these used 4.6 vCPU-hours."]}}